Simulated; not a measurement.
{"property": "capture of carriers at a defect's level", "host": "zinc-blende GaAs", "formula": "GaAs", "space_group": "F-43m", "defect": "Sn on a site of Ga next to a vacancy of As", "symbol": "Sn_Ga–v_As", "level": "(0/-1)", "series": ["Capture at the levels of Sn_Ga–v_As in zinc-blende GaAs", "Capture at the (0/-1) level of Sn_Ga in zinc-blende GaAs, alone and with a neighbouring defect", "Capture at the (0/-1) level of v_As in zinc-blende GaAs, alone and with a neighbouring defect"], "method": "Every value is calculated by DFT, and not measured, in our plane-wave PAW DFT code. Each is under its method's name: the screened hybrid HSE06; DD-r²SCAN, which is r²SCAN with a share of 1/ε∞ = 0.086 of unscreened exact exchange; the middle-range hybrid HISS; or plain r²SCAN, whose gap is too narrow. The cell has 216 sites, on r²SCAN's lattice, with one mean-value k-point and smooth cutoffs centred on 300 eV (HSE06 and HISS) and 360 eV (DD-r²SCAN and r²SCAN). The defect's runs and the band edges take large frozen cores for As. Each charge's start came from a search of many sites, shapes and spins in r²SCAN and HSE06, on an earlier build. HSE06 relaxed those starts. To find two states that a downhill path joins, one charge's structure is then given the other charge and relaxed. Each method relaxed both states at those spins, and followed each along the line through the minima, with closed shells kept unpolarised. Lower electronic states were searched for at both minima's structures, and not at the other points. The points take a looser SCF tolerance than the default, which moved a test's energy by under 0.2 meV. Where the carrier leaves its orbital on the defect, the difference of the two curves is extended as a straight line. Levels have Kumagai and Oba's correction (Phys. Rev. B 89, 195205), and count from that method's own band edges. The ions beyond the cell are added, as a second vibration that a point charge displaces, to the relaxation energies, Huang–Rhys factors, light, barriers and cross-sections. Cross-sections follow Alkauskas, Yan and Van de Walle (Phys. Rev. B 90, 075202), on each method's anharmonic curves. All take HSE06's electron–phonon coupling with the bands within 26 meV of the edge, uncorrected for the cell's charge, and a point charge's Sommerfeld factor at HSE06's harmonic mean mass. That analysis is by our own code. There is no spin–orbit coupling, dispersion term, vibrational entropy or narrowing of the gap by vibrations.", "lab_check": {"result": "This kind missed most of the marks that were set before it was compared with measurements. Only its levels passed. The figures are HSE06's, mostly for Si, Ge and GaN, and no gate oxide or silicon nitride was checked.", "levels": "Passed in HSE06 and DD-r²SCAN, and missed in the other two. 55 of 57 were found, and missed by 0.13 eV on average (10% of the gap), and by up to 0.67. DD-r²SCAN's missed by 0.13, HISS's by 0.18 and r²SCAN's by 0.28. Differences within a host missed by 0.14 eV, which is 90% of their mean size, though those over 0.2 eV had the right sign in 93% of pairs. The only three in oxides (Ga₂O₃ and ZnO) were all about 0.4 eV too shallow (34 to 71% of their depth). HSE06's gaps of GaN and AlN are 8% too narrow, and the other hybrids' 5 to 16% too wide. Oxides' gaps may be further off.", "relaxation_energies": "Missed. 20 were too large by 0.17 eV on average (53% of the measured mean), as an offset and not a factor, and the other hybrids' were larger still. In GaN about 0.07 eV of that comes from how the measured ones are defined. Changes within a host were good to 28%, and those over 0.1 eV had the right sign in 96% of pairs. Ten phonon energies were 37% too low, largely as they leave out the ions beyond the cell.", "light": "Missed. All 16 energies were too low, by 0.45 eV on average (17%; DD-r²SCAN's missed by 12% and HISS's by 11%) and by up to 1.3 in ZnO, though changes over 0.2 eV within a host all had the right sign. Ten widths in GaN were within 11% on average, but their order was unreliable.", "cross_sections": "Missed badly. 30 of 44 got a value. The 16 that release under three times their relaxation energy were off by a median factor of 10, and by up to 10⁵. The other 14 were off by a median factor of about 6,000, and by up to 10¹⁰ or more, nearly all too low, as were all 7 at attractive centres.", "barriers": "Missed. The cross-sections' own had a value for only 11, which missed by 0.02 eV on average, or as much as their size. Of the 16 classical barriers on the curves, 8 were under 0.1 eV, and the rest were 0.12 to 2.3 eV. So a high barrier or a small cross-section here doesn't show that the real capture is slow."}, "known_error": "A random sample, of 69 levels of 25 defects, was repeated in HSE06 in a cell about twice as large, at one k-point. In gaps over 2 eV the levels moved by 0.3% of the gap on average, the relaxation energies by 1.5% of their mean and the barriers by 5% of theirs. In narrower gaps those were 1.3%, 7% and 27%, the last mostly in a few cases. Cross-sections typically moved under twofold, but at worst by over 10⁵ (in Ge). By the later, fuller set of those repeats, about one in nine distances between the minima, and one in seven Huang–Rhys factors, moved by 10% or more. Searching 26 crossings in all coordinates changed their barriers by about 20% of their mean, and lowered 5 by over 0.1 eV. In a small cell, VASP's HSE06 repeated 172 sums of the two relaxation energies to 0.3% of their mean in the wider gaps, and to 0.5% in the narrower. In one more it ended in another electronic state, and was 55% higher. A barrier that rests on an extended curve is rough. Searching 61 defects again, with three times the random moves, found a lower state at 7 of their 183 stable charges (4%).", "definitions": "Q is the mass-weighted distance along the straight line from the higher charge's minimum (x = 0) to the lower's (x = 1). A charge's relaxation energy is its energy at the other's structure above its own minimum. Its phonon energy is from the cell's curvature along Q about that minimum, and its Huang–Rhys factor counts the phonons in its relaxation. A barrier on the curves is the least classical energy at which the two states meet, with the carrier at its band's edge. Tunnelling or a crossing off the line can make a real activation energy far lower, and a repulsive centre's field adds to it. Marcus's is (released − λ)²/4λ, for the mean relaxation energy λ, where the two are within twofold. A capture is inverted if it releases more than the final charge's relaxation energy. Light's energies are vertical ones, between the level and that band's edge. They're given where they lie in the gap and both charges keep the carrier on the defect, and don't show that it glows. A width is at half height, for a Gaussian. It takes one vibration along the line for all those in the cell, and so is narrower than they would give wherever soft and stiff ones both take part. A cross-section is for direct capture by many phonons alone, into one final structure, and is the coefficient over √(3kT/m), with the density-of-states mass. It leaves out capture through excited or hydrogen-like states, other vibrations, Auger capture and light, so a real one can be far larger. The carrier is taken to be in its band, though many oxides trap holes by themselves. A host's atom between the sites, with an empty site beside it, has sometimes just swung aside by about 1 Å, with its bonds whole. A small v is a vacancy.", "notes_with_values_in_HSE06_unless_they_name_another_method": ["Some of these results are doubtful; see the notes after them."], "band_gap_eV": {"HSE06": 1.35, "DD-r²SCAN": 1.35, "HISS": 1.72, "r²SCAN": 0.96}, "level_above_valence_band_eV": {"HSE06": 1.08, "DD-r²SCAN": 1.04, "HISS": 1.33, "r²SCAN": 0.82}, "distance_between_the_minima_u½Å": {"HSE06": 5.29, "DD-r²SCAN": 5.24, "HISS": 4.92, "r²SCAN": 5.24}, "longest_move_of_an_atom_Å": {"HSE06": 0.57, "DD-r²SCAN": 0.57, "HISS": 0.54, "r²SCAN": 0.56}, "part_of_each_relaxation_energy_from_ions_beyond_the_cell_eV": 0.01, "states": [{"charge": 0, "net_spin_μB": 0, "structure_in_HSE06": "One Sn lies 0.49 Å from a 4-fold site of Ga, with 3 As at 2.67 to 2.71 Å. A 4-fold site of As is empty, 1.99 Å from the Sn. Of the host's other atoms, these have drawn together: Ga–Ga from 4.01 to 2.78 Å.", "relaxation_energy_eV": {"HSE06": 0.3, "DD-r²SCAN": 0.3, "HISS": 0.36, "r²SCAN": 0.26}, "phonon_energy_meV": {"HSE06": 11, "DD-r²SCAN": 11, "HISS": 12, "r²SCAN": 10}, "Huang_Rhys_factor": {"HSE06": 27.0, "DD-r²SCAN": 26.0, "HISS": 29.0, "r²SCAN": 24.0}}, {"charge": -1, "net_spin_μB": 1, "structure_in_HSE06": "One Sn lies 0.56 Å from a 4-fold site of Ga, with 3 As at 2.68 to 2.76 Å and 3 Ga at 3.26 to 3.38 Å. A 4-fold site of As is empty, 1.92 Å from the Sn. Of the host's other atoms, these have drawn together: Ga–Ga from 4.01 to 2.76 Å.", "relaxation_energy_eV": {"HSE06": 0.47, "DD-r²SCAN": 0.49, "HISS": 0.49, "r²SCAN": 0.45}, "phonon_energy_meV": {"HSE06": 12, "DD-r²SCAN": 12, "HISS": 13, "r²SCAN": 12}, "Huang_Rhys_factor": {"HSE06": 38.0, "DD-r²SCAN": 39.0, "HISS": 36.0, "r²SCAN": 37.0}}], "electron_capture": {"reaction": "Sn_Ga–v_As(0) + e⁻ → Sn_Ga–v_As(-1)", "centre": "neutral", "energy_released_eV": {"HSE06": 0.27, "DD-r²SCAN": 0.3, "HISS": 0.39, "r²SCAN": 0.14}, "barrier_on_the_curves_eV": {"HSE06": 0.02, "DD-r²SCAN": 0.02, "HISS": 0.01, "r²SCAN": 0.04}, "Marcus's_barrier_eV": {"HSE06": 0.01, "DD-r²SCAN": 0.01, "HISS": 0.0, "r²SCAN": 0.03}, "absorbed_light_that_frees_the_carrier_eV": {"HSE06": 0.57, "DD-r²SCAN": 0.6, "HISS": 0.75, "r²SCAN": 0.4}, "direct_multiphonon_cross_section_at_300_K_cm²": {"HSE06": 7.6e-16, "DD-r²SCAN": 9.2e-16, "HISS": 1.5e-15, "r²SCAN": 2.1e-16}, "its_range_among_the_hybrids_in_decades": 0.3, "in_HSE06": {"coupling_eV_per_u½Å": 0.0063, "coupling_taken_at": "Sn_Ga–v_As(-1)", "Sommerfeld_factor_at_300_K": 1.0, "coefficient_at_300_K_cm³_per_s": 3.6e-08, "cross_section_cm²": {"150 K": 7.7e-16, "450 K": 6.5e-16}, "its_activation_energy_near_300_K_eV": -0.01}}, "hole_capture": {"reaction": "Sn_Ga–v_As(-1) + h⁺ → Sn_Ga–v_As(0)", "centre": "attractive", "energy_released_eV": {"HSE06": 1.08, "DD-r²SCAN": 1.04, "HISS": 1.33, "r²SCAN": 0.82}, "barrier_on_the_curves_eV": {"HSE06": "not found, as the level stops moving", "DD-r²SCAN": "not found, as the level stops moving", "HISS": "not found, as the level stops moving", "r²SCAN": "not found, as the level stops moving"}, "Marcus's_barrier_eV": {"HSE06": 0.31, "DD-r²SCAN": 0.27, "HISS": 0.48, "r²SCAN": 0.15}, "emitted_light_eV": {"HSE06": 0.78, "DD-r²SCAN": 0.74, "HISS": 0.96, "r²SCAN": 0.56}, "its_width_at_0_K_eV": {"HSE06": 0.11, "DD-r²SCAN": 0.11, "HISS": 0.13, "r²SCAN": 0.1}, "no_cross_section": "The curves give none."}, "agreement_between_methods": {"the_level_lies": {"in the gap's upper half": "HSE06, DD-r²SCAN, HISS and r²SCAN"}, "the_electron's_capture_is": {"not inverted": "HSE06, DD-r²SCAN, HISS and r²SCAN"}, "the_hole's_capture_is": {"inverted": "HSE06, DD-r²SCAN, HISS and r²SCAN"}, "range_of_λ_among_the_hybrids_as_percent_of_its_mean": 10}, "atoms_in_HSE06": {"orbital_that_takes_the_carrier": "By Löwdin's projections at x = 0.4 and one k-point, which can make like atoms differ, it has 40% on Ga3 (mostly p) and 6% on Sn1 (mostly p), and 15% on the half of the atoms that is furthest from the defect.", "bonds_and_near_distances_that_change_most_Å_from_0_to_-1": ["Ga3–Sn1 3.841 → 3.259", "Ga3–Ga2 4.096 → 3.604", "Ga3–Ga1 4.096 → 3.606", "Ga3–As4 2.419 → 2.526", "Ga3–As5 2.403 → 2.487", "Ga3–As6 2.403 → 2.487", "As3–Sn1 2.712 → 2.757", "Ga4–As6 2.485 → 2.451", "As5–Ga5 2.485 → 2.451"], "shortest_distances_between_a_vacancy's_neighbours_Å": ["Ga–Ga 2.78 → 2.76 (4.01 in the perfect crystal)", "Ga–Sn 3.46 → 3.38 (4.01 in the perfect crystal)", "Ga–Sn 3.46 → 3.38 (4.01 in the perfect crystal)", "Ga–Sn 3.84 → 3.26 (4.01 in the perfect crystal)", "Ga–Ga 4.10 → 3.60 (4.01 in the perfect crystal)", "Ga–Ga 4.10 → 3.61 (4.01 in the perfect crystal)"], "columns": "atom | place at x = 0, in Å from the defect's middle | move to x = 1, in Å | moments at x = 0 and 1, in μB | Bader charges likewise", "nearest_atoms": ["Sn1 | 0.55 -0.63 0.55 | -0.05 0.03 -0.05 | 0.00 0.08 | 0.55 0.57", "Ga1 | 0.41 2.11 -1.56 | 0.00 -0.01 0.01 | 0.00 0.03 | 0.56 0.56", "Ga2 | -1.56 2.11 0.41 | 0.01 -0.02 -0.01 | 0.00 0.03 | 0.56 0.56", "As1 | -0.54 -2.28 2.34 | -0.02 0.01 -0.03 | 0.00 0.00 | -0.82 -0.82", "As2 | 2.34 -2.28 -0.54 | -0.03 0.01 -0.02 | 0.00 0.00 | -0.82 -0.82", "As3 | 2.26 0.60 2.26 | 0.00 -0.01 0.00 | 0.00 0.07 | -0.81 -0.80", "Ga3 | -2.15 -1.03 -2.15 | 0.35 0.29 0.35 | 0.00 0.30 | 0.74 0.54", "As4 | -3.38 0.66 -3.38 | 0.06 -0.07 0.06 | 0.00 0.06 | -0.81 -0.80", "As5 | -0.49 -2.25 -3.39 | -0.06 0.03 0.03 | 0.00 0.06 | -0.80 -0.81", "As6 | -3.39 -2.25 -0.49 | 0.03 0.03 -0.06 | 0.00 0.06 | -0.80 -0.81", "Ga4 | -4.81 -3.65 -1.98 | 0.02 0.02 0.01 | 0.00 0.02 | 0.80 0.81", "Ga5 | -1.98 -3.65 -4.81 | 0.01 0.02 0.02 | 0.00 0.02 | 0.80 0.81"]}, "curves_in_HSE06": {"columns": "x | Q in u½Å | the cell's energy in eV above its own minimum, of Sn_Ga–v_As(0) | of Sn_Ga–v_As(-1). Brackets mark a point that the curve leaves out, as one charge's electrons are changing their state there or before it, and a dash one that wasn't obtained.", "points": ["-2.10 | -11.12 | 2.370 | –", "-1.58 | -8.34 | 1.291 | –", "-1.05 | -5.56 | 0.534 | –", "-0.53 | -2.78 | 0.119 | (0.702)", "0.00 | 0.00 | 0.000 | 0.458", "0.20 | 1.06 | 0.014 | 0.304", "0.40 | 2.12 | 0.053 | 0.175", "0.60 | 3.17 | 0.112 | 0.079", "0.80 | 4.23 | 0.188 | 0.020", "1.00 | 5.29 | 0.282 | 0.000", "1.53 | 8.07 | 0.632 | 0.144", "2.05 | 10.85 | 1.240 | 0.649", "2.48 | 13.12 | 2.095 | 1.466", "2.87 | 15.15 | (3.346) | 2.696"]}, "host_crystal": {"primitive_cell_Å": ["2.8340 -2.8341 0.0000", "-2.8340 0.0000 -2.8340", "2.8340 2.8341 0.0000"], "supercell_matrix": [[3, 6, 3], [3, 0, 3], [3, 0, -3]], "nearest_image_Å": 17, "means_over_directions_in_r²SCAN": {"optical_permittivity": 11.67, "static_permittivity": 13.6, "mean_longitudinal_optical_phonon_meV": 36}, "masses_of_one_band_and_valley_in_HSE06": {"electron": {"density_of_states": 0.061, "harmonic_mean": 0.061}, "hole": {"density_of_states": 0.58, "harmonic_mean": 0.13}}}, "notes_on_the_results": {"notes_with_values_in_HSE06_unless_they_name_another_method": ["The search for starts, in HSE06 or r²SCAN, met a state a little under its own lowest Sn_Ga–v_As(-1), at this charge or another, in which the host had rearranged further or another defect had formed. That state wasn't taken as a start.", "When the lowest Sn_Ga–v_As(-1) was given a hole, it relaxed to a state 0.23 eV above the lowest Sn_Ga–v_As(0).", "In HSE06, DD-r²SCAN, HISS and r²SCAN the level stops moving along the line before it reaches the valence band. An excited state, which an extended curve may follow, or other motions could still take it there, so this doesn't show that holes are captured slowly.", "In this host bonds that should be equal can come out slightly unequal. "]}, "run_times": ["HSE06 relaxation and search for lower electronic states in our DFT code, 4 runs (215 atoms): 27 to 36 s each on one H100.", "HSE06 in our DFT code: both charges' relaxations, the points of both curves, and the searches for lower electronic states (215 atoms): 217 s on one H100.", "HSE06 relaxation of the perfect supercell, and band edges in the primitive cell, in our DFT code (216 atoms): 13 s on one H200.", "HSE06 electron–phonon couplings with the band edges in our DFT code (215 atoms): 159 s on one H100.", "DD-r²SCAN in our DFT code: both charges' relaxations, the points of both curves, and the searches for lower electronic states (215 atoms): 357 s on one H100.", "DD-r²SCAN relaxation of the perfect supercell, and band edges in the primitive cell, in our DFT code (216 atoms): 17 s on one H100.", "HISS in our DFT code: both charges' relaxations, the points of both curves, and the searches for lower electronic states (215 atoms): 274 s on one H100.", "HISS relaxation of the perfect supercell, and band edges in the primitive cell, in our DFT code (216 atoms): 24 s on one H100.", "r²SCAN in our DFT code: both charges' relaxations, the points of both curves, and the searches for lower electronic states (215 atoms): 2,879 s on 32 vCPUs (Intel Xeon Platinum 8488C).", "r²SCAN relaxation of the perfect supercell, and band edges in the primitive cell, in our DFT code (216 atoms): 34 s on 32 vCPUs (AMD EPYC)."]}